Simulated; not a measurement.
{"formula": "AlCm3S6", "space_group": "Cmc2_1", "property": "band gap", "method": {"name": "HSE06, without phonons or spin–orbit coupling, but for the values that name the coupling", "program": "dft", "known_error": "We have no test on such magnets, and in our tests on four magnetic dioxides of actinides HSE06 missed the measured gap by 0.3 eV on average."}, "notes": ["Whether the gap is direct is judged in the zone of the magnetic cell, which is twice as large as the crystal's primitive cell and folds its bands.", "That is with the moments along c, and is only an estimate, since a magnet's band edges may be other states in the two methods.", "The remaining notes are on the crystal's structure and ground state.", "Nearly all the compounds of Cm from which the hull is built are copies of like elements' compounds, so a missing competing phase is likelier than usual.", "r²SCAN can choose the wrong magnetic order, or give one to a crystal that really has none."], "structure": {"cell": {"a": 10.878, "b": 13.503, "c": 6.552}, "sites": [["Al", "4a", 0, 0.199, 0], ["Cm", "4a", 0, 0.399, 0.3769], ["Cm", "8b", 0.1845, 0.1008, 0.4581], ["S", "4a", 0, 0.0427, 0.1331], ["S", "4a", 0, 0.217, 0.6586], ["S", "8b", 0.1623, 0.2642, 0.1661], ["S", "8b", 0.1619, 0.4735, 0.6678]], "relaxed_in": "r²SCAN", "starting_structure": "a guess, made by putting other elements into another crystal's structure, with its cell estimated from like compounds, by learned potentials and a fit to DFT's volumes"}, "values": {"band_gap_eV": 3.08, "gap_type": "direct", "least_direct_gap_eV": 3.08, "band_gap_with_spin_orbit_eV": 2.99}, "ground_state": {"method": "r²SCAN", "program": "dft", "energy_above_hull_meV_per_atom": 0, "band_gap_eV": 2.41, "band_gap_with_spin_orbit_eV": 2.32, "magnetic_order": "antiferromagnetic"}, "notes_on_the_results": {"notes": ["The gap with spin–orbit coupling is HSE06's, less the 0.09 eV that the coupling takes from the gap in r²SCAN on this structure."]}, "run_times": {"this_property": ["HSE06 single point with band energies (40 atoms, 8 k-points, bands at 4 k-points, spin-polarised): 22 min on 32 vCPUs (Intel Xeon)."]}}